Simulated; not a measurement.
{"formula": "Ni2NbGa", "space_group": "Fm-3m", "property": "relaxed structure and ground state", "method": {"name": "PBEsol", "program": "VASP 6.6.1", "in_general": "The crystal is relaxed with density functional theory in VASP, a plane-wave PAW code, using PBEsol, a GGA functional, with spin. DFT starts from a learned potential's guess (PET-MAD or PET-OMat) where that lies near the starting structure, and from the starting structure too where the guess goes far. A few collinear magnetic orders are tried wherever a moment survives, and the relaxation keeps the starting symmetry unless such an order lowers it. All this is at 0 K, for perfectly ordered crystals, without zero-point energy, spin–orbit coupling, a Hubbard U or long-range dispersion forces. VASP gives the energies, forces and stresses, and our own optimiser moves the atoms and the cell, with the stress corrected for the finite cutoff."}, "values": {"volume_Å3_per_atom": 12.91, "density_g_per_cm3": 9.0, "formation_energy_eV_per_atom": -0.375, "band_gap_eV": 0.0, "magnetic_order": "none"}, "structure": {"cell": {"a": 5.911}, "sites": [["Ni", "8c", 0.25, 0.25, 0.25], ["Nb", "4a", 0, 0, 0], ["Ga", "4b", 0.5, 0.5, 0.5]], "relaxed_in": "PBEsol", "starting_structure": "a calculated one from the Materials Project", "before_relaxation": {"space_group": "Fm-3m", "cell": {"a": 5.947}, "sites": [["Ni", "8c", 0.25, 0.25, 0.25], ["Nb", "4a", 0, 0, 0], ["Ga", "4b", 0.5, 0.5, 0.5]]}}, "notes_on_the_results": {"notes": ["Relaxed Ni₂NbGa: space group Fm-3m, 4 atoms in the primitive cell, 12.91 Å³ per atom, 9.00 g/cm³", "Neighbours: Ni has 4 Nb at 2.56 Å, 4 Ga at 2.56 Å and 6 Ni at 2.96 Å. Nb has 8 Ni at 2.56 Å and 6 Ga at 2.96 Å. Ga has 8 Ni at 2.56 Å and 6 Nb at 2.96 Å.", "Formation energy: −0.375 eV per atom, from ferromagnetic fcc Ni (space group Fm-3m), bcc Nb (space group Im-3m) and α-Ga (space group Cmce).", "Magnetism: no moments. No lower state came from starting with parallel spins.", "Band gap (PBEsol): none, so it is a metal. The density of states at the Fermi level, averaged over about 0.1 eV, is 0.56 per eV per atom."]}, "run_times": {"this_calculation": ["VASP, PBEsol single point, 3 runs (4 atoms, light settings): from 13 s (432 k-points) to 24 s (432 k-points, spin-polarised) on 16 vCPUs, summing to 57 s.", "The learned potential PET-OMat, finite-difference Hessian to precondition DFT's relaxation, 2 runs (4 atoms): 8 to 11 s each on 4 vCPUs.", "VASP, PBEsol relaxation, 2 runs (4 atoms): 51 s (7×7×7 k-mesh, 4 steps) and 2.1 min (13×13×13 k-mesh, 5 steps) on 16 vCPUs (AMD EPYC).", "VASP, PBEsol single point with band energies (4 atoms, 1,024 k-points, bands at 96 k-points): 33 s on 16 vCPUs (AMD EPYC).", "Together these used 72 vCPU-minutes."]}}